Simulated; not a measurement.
{"layers_of": "NH", "formula": "HN", "series": "Only the coverage changes.", "face": "tetragonal MoSi₂(112)", "about": "Part of a network of reactions for the thermal atomic layer deposition of MoSi2 on itself. The slab was cut from the crystal at rev-vdW-DF2's lattice (a = 3.215, c = 7.867 Å), and is 8.3 Å thick, with its lowest 57% of atoms held and Si outermost. In rev-vdW-DF2 it had the lowest surface energy of 19 endings of 9 low-index faces that aren't polar, each in its smallest cell, at chemical potentials midway between those of the film's equilibria with its two neighbouring solids. In rev-vdW-DF2's tests of this slab with Cl, CO and an adatom, a finer k-mesh than the energies' moved an energy of adsorption by up to 0.02 eV (1.8%), a wider cell (where the site was the same) by 0.03 eV (2.3%), and more held layers by 0.09 eV (7.4%), where the percentages are of those energies' mean size. Its outer atoms shift off their symmetric places, in patterns that lie within 0.02 eV a cell of one another. The film is taken to be this form of the crystal, though it may grow in another, or be amorphous.", "method": "Plane-wave PAW DFT in our DFT code. rev-vdW-DF2 made the structures and vibrations, from starts that learned potentials proposed, and r²SCAN+rVV10, optB88-vdW and RPBE are single points on those structures. optB88-vdW is close kin to rev-vdW-DF2, so their agreement shows little. RPBE has no dispersion, so it binds large fragments too weakly, to the slab and to each other. A star marks what is adsorbed. Energies are electronic, with no zero-point energy unless they say so. PET-MAD ran with D3 dispersion. The slab is Mo24Si60, with its lowest 48 atoms held, in a cell of 1.24 nm² by 25 Å, with a dipole correction. Its k-mesh is 2×2 shifted for structures and 3×3 for energies, which are extrapolated from a Gaussian smearing of 0.2 eV. Each energy had a search for lower electronic states. rev-vdW-DF2's also tested for a magnet, and the other methods have spin only where it found one. Each layer is the lowest that was found with every copy whole and touching the slab, and with no atom of the slab over about 1.8 Å from its site. It has to repeat with the cell, so an order that doesn't fit is missed. Copies may not come within bonding distance, of about 1.25 single bonds, except by metal, Si or B atoms, or as bare P. Nothing here tests a layer against breaking up, or against a compound of the film.", "known_errors": ["Against 9 binding energies of H, O and small molecules on Ru, Rh and Ir, derived from measurements, the mean absolute error was 0.33 eV (29% of the mean size) in rev-vdW-DF2, 0.49 (43%) in r²SCAN+rVV10, 0.33 (29%) in optB88-vdW and 0.29 (25%) in RPBE. In rev-vdW-DF2, all of them were too strong. RPBE's error is mostly that of NH₃ and two alkanes, which it binds too weakly or not at all. In rev-vdW-DF2, 7 differences between them of over 0.2 eV (0.61 on average) were 25% off, and 100% had the right sign. So rev-vdW-DF2 missed our pass mark (0.2 eV and 25%, with differences under 50% off and 85% right in sign). Trends between faces are barely tested. No measured case had a halogen, a precursor or a large ligand, or was on Mo or a compound.", "Against the 7 densest layers seen in vacuum on Ru and Rh, the mean absolute error was 0.10 of a layer (17% of the mean size) in rev-vdW-DF2, 0.14 (23%) in r²SCAN+rVV10, 0.10 (17%) in optB88-vdW and 0.08 (14%) in RPBE. Ours end where one more molecule binds by under 30 kT, partly at assumed temperatures, and Cl's and Br's were 56% and 31% too dense in rev-vdW-DF2, though slow sticking may limit the measured ones. Against 2 measured falls of binding with coverage on Ru, the mean absolute error was 0.18 eV (41% of the mean size) in rev-vdW-DF2, 0.15 (34%) in r²SCAN+rVV10, 0.18 (40%) in optB88-vdW and 0.07 (16%) in RPBE. So rev-vdW-DF2 met our pass mark (20% in the layers, and 0.2 eV and 50% in the falls). No measured case was of a large ligand, or on Mo or a compound.", "For 42 random fragments and faces, a search twice as long from another seed differed by 0.010 eV a copy on average over 216 counts (4% of their mean change with coverage), and 0.24 at worst, where no atom of the slab had moved by over 0.8 Å. Where one had, it was 0.037 eV a copy on average over 69 counts (11% of their mean change with coverage), and 0.23 at worst.", "In 54 random cases with no spin in the narrower cells, VASP's r²SCAN+rVV10 gave the changes in a copy's mean energy with coverage within 0.011 eV of this program's on average (2.4% of their mean size), and 0.05 eV at worst."], "search": "At each count the learned potential PET-MAD began 48 to 112 relaxations, of ordered and random arrangements and of changes to the lowest. Another learned potential also ranked the lowest, with short anneals. DFT relaxed up to 4 of each count, and a lower one may exist.", "reaction": "NH3(g) → NH* + H2(g)", "how_to_read": "A further copy's energy is the mean for those added since the row before. Structures have z from the clean slab's highest atom. Distances between copies leave out H. Only the last listed copy vibrates, with everything else still, and it needn't be a typical one.", "clean_face_in_rev-vdW-DF2": {"sides_Å": [[12.86, 0.0], [-3.22, 9.64]], "repeats_of_its_smallest_cell": 6, "work_function_eV": 4.58, "highest_atoms_Å": "Si 4.80 4.79 -1.60; Si 8.02 1.57 -1.60; Si 11.23 4.79 -1.60; Si 1.59 1.57 -1.60; Si 1.59 8.00 -1.60; Si 8.01 8.00 -1.60; Mo 7.24 4.02 -1.16; Mo 10.45 0.81 -1.16; Mo 0.81 4.02 -1.16; Mo 4.02 0.81 -1.16; Mo 4.02 7.24 -1.16; Mo -2.41 7.24 -1.16; Si 6.43 6.37 -0.47; Si 9.65 3.15 -0.47; Si 0.00 6.37 -0.47; Si 3.22 3.15 -0.47; Si 3.21 9.58 -0.47; Si 9.64 9.58 -0.47; Si 5.81 2.31 0.00; Si 5.81 8.74 0.00; Si -0.62 2.31 0.00; Si -0.62 8.74 0.00; Si 2.60 5.52 0.00; Si 9.03 5.52 0.00"}, "layers": [{"copies": 1, "per_nm²": 0.8, "each_further_copy_eV": {"rev-vdW-DF2": -0.6, "r²SCAN+rVV10": -0.6, "optB88-vdW": -0.67, "RPBE": -0.12, "range": "0.55 eV, 111% of their mean size (0.07 eV without RPBE)", "signs": "agree"}, "in_rev-vdW-DF2": {"copies_by_their_bonds": {"N to 1 Mo and 2 Si": 1}, "bonds_to_the_slab_Å": {"N–Mo": "2.27", "N–Si": "1.79 to 1.84"}, "mean_bader_charge_e": -1.42, "work_function_eV": 4.32, "largest_move_of_a_slab_atom_Å": 0.45, "the_last_copy's_wavenumbers_cm-1": "346 517 570 613 969 3414", "structure_Å": "N 4.09 8.74 0.51; H 3.75 8.42 1.42"}}, {"copies": 3, "per_nm²": 2.4, "each_further_copy_eV": {"rev-vdW-DF2": -0.6, "r²SCAN+rVV10": -0.61, "optB88-vdW": -0.68, "RPBE": -0.11, "range": "0.57 eV, 114% of their mean size (0.08 eV without RPBE)", "signs": "agree"}, "mean_of_all_copies_eV": {"rev-vdW-DF2": -0.6, "r²SCAN+rVV10": -0.61, "optB88-vdW": -0.67, "RPBE": -0.11}, "in_rev-vdW-DF2": {"copies_by_their_bonds": {"N to 1 Mo and 2 Si": 3}, "bonds_to_the_slab_Å": {"N–Mo": "2.27", "N–Si": "1.80 to 1.84"}, "to_the_nearest_other_copy_Å": "4.54", "mean_bader_charge_e": -1.43, "work_function_eV": 3.82, "largest_move_of_a_slab_atom_Å": 0.4, "the_last_copy's_wavenumbers_cm-1": "346 522 565 619 961 3431", "structure_Å": "N 4.08 8.74 0.52; H 3.73 8.43 1.43; N 0.86 5.52 0.52; H 0.52 5.21 1.43; N 10.51 2.31 0.52; H 10.16 2.00 1.43"}}, {"copies": 6, "per_nm²": 4.8, "each_further_copy_eV": {"rev-vdW-DF2": -0.49, "r²SCAN+rVV10": -0.52, "optB88-vdW": -0.57, "RPBE": 0.01, "range": "0.58 eV, 146% of their mean size (0.08 eV without RPBE)", "signs": "too near zero to tell"}, "mean_of_all_copies_eV": {"rev-vdW-DF2": -0.55, "r²SCAN+rVV10": -0.56, "optB88-vdW": -0.62, "RPBE": -0.05}, "in_rev-vdW-DF2": {"copies_by_their_bonds": {"N to 1 Mo and 2 Si": 4, "N to 2 Si": 2}, "bonds_to_the_slab_Å": {"N–Mo": "2.27 to 2.33", "N–Si": "1.77 to 1.84"}, "to_the_nearest_other_copy_Å": "2.80 to 4.54", "mean_bader_charge_e": -1.48, "work_function_eV": 3.65, "largest_move_of_a_slab_atom_Å": 0.5, "the_last_copy_is_bonded": "N to 1 Mo and 2 Si", "the_last_copy's_wavenumbers_cm-1": "330 548 626 640 973 3385", "structure_Å": "N 2.29 4.11 0.53; H 1.93 3.79 1.43; N 5.55 0.82 0.51; H 5.23 0.48 1.42; N -0.95 7.33 0.55; H -1.28 7.02 1.47; N 0.93 0.09 1.03; H 1.01 1.01 1.47; N 9.72 4.21 1.02; H 10.65 4.33 1.44; N 7.24 5.51 0.53; H 6.92 5.16 1.44"}}, {"copies": 9, "per_nm²": 7.3, "mean_of_all_copies_eV": {"rev-vdW-DF2": -0.53, "r²SCAN+rVV10": -0.55, "optB88-vdW": -0.63, "RPBE": -0.07}, "in_rev-vdW-DF2": {"copies_by_their_bonds": {"N to 1 Mo and 2 Si": 5, "N to 2 Si": 4}, "bonds_to_the_slab_Å": {"N–Mo": "2.29 to 2.48", "N–Si": "1.74 to 1.84"}, "to_the_nearest_other_copy_Å": "2.76 to 3.10", "mean_bader_charge_e": -1.48, "work_function_eV": 3.35, "largest_move_of_a_slab_atom_Å": 1.3, "the_last_copy_is_bonded": "N to 2 Si", "the_last_copy's_wavenumbers_cm-1": "240 452 597 641 999 3393", "structure_Å": "N 9.78 4.14 1.01; H 10.71 4.25 1.42; N 5.63 0.53 0.62; H 5.15 0.55 1.54; N 4.99 9.26 1.55; H 4.96 10.12 2.11; N 3.17 7.21 1.15; H 3.84 6.87 1.85; N 2.44 4.25 0.56; H 2.06 3.89 1.45; N 7.28 5.53 0.49; H 6.93 5.15 1.38; N 7.92 8.88 1.70; H 8.00 8.18 2.45; N -0.92 7.28 0.54; H -1.21 6.97 1.47; N 1.01 -0.02 1.21; H 1.11 0.80 1.82"}}, {"copies": 12, "per_nm²": 9.7, "mean_of_all_copies_eV": {"rev-vdW-DF2": -0.46, "r²SCAN+rVV10": -0.49, "optB88-vdW": -0.56, "RPBE": 0.01}, "in_rev-vdW-DF2": {"copies_by_their_bonds": {"N to 1 Mo and 2 Si": 6, "N to 2 Si": 4, "N to 1 Mo and 1 Si": 1, "N to 3 Si": 1}, "bonds_to_the_slab_Å": {"N–Mo": "2.24 to 2.51", "N–Si": "1.70 to 1.97"}, "to_the_nearest_other_copy_Å": "2.65 to 2.99", "mean_bader_charge_e": -1.47, "work_function_eV": 3.29, "largest_move_of_a_slab_atom_Å": 1.34, "the_last_copy_is_bonded": "N to 3 Si", "the_last_copy's_wavenumbers_cm-1": "368 475 505 736 928 3321", "structure_Å": "N 9.84 4.09 0.98; H 10.87 4.09 1.11; N -0.24 3.21 0.82; H 0.33 3.29 1.67; N 5.61 0.47 0.61; H 5.07 0.48 1.48; N 4.93 9.14 1.58; H 4.87 9.97 2.18; N 3.07 7.12 1.14; H 3.73 6.77 1.85; N 2.37 4.21 0.54; H 2.08 3.97 1.50; N 4.79 3.07 1.14; H 5.05 3.99 1.51; N 7.63 2.62 0.85; H 7.61 3.26 1.66; N 7.32 5.53 0.47; H 6.96 5.27 1.39; N 7.85 8.67 1.72; H 7.89 7.87 2.37; N -0.96 7.45 0.57; H -1.22 7.07 1.48; N 0.70 0.33 0.93; H 0.78 0.57 1.93"}}, {"copies": 15, "per_nm²": 12.1, "mean_of_all_copies_eV": {"rev-vdW-DF2": -0.39, "r²SCAN+rVV10": -0.43, "optB88-vdW": -0.49, "RPBE": 0.11}, "in_rev-vdW-DF2": {"copies_by_their_bonds": {"N to 1 Mo and 2 Si": 9, "N to 2 Si": 5, "N to 3 Si": 1}, "bonds_to_the_slab_Å": {"N–Mo": "2.19 to 2.49", "N–Si": "1.74 to 1.95"}, "to_the_nearest_other_copy_Å": "2.54 to 2.88", "mean_bader_charge_e": -1.49, "work_function_eV": 3.07, "largest_move_of_a_slab_atom_Å": 1.66, "the_last_copy_is_bonded": "N to 1 Mo and 2 Si", "the_last_copy's_wavenumbers_cm-1": "316 471 687 834 1069 3304", "structure_Å": "N 9.28 4.71 1.66; H 10.26 4.67 1.93; N 7.41 2.50 1.84; H 7.32 2.50 2.86; N 4.64 3.13 1.12; H 4.83 4.04 1.57; N -2.05 8.59 0.68; H -2.26 8.18 1.60; N 10.09 2.20 0.72; H 10.14 1.63 1.57; N 3.09 7.27 1.09; H 3.75 6.88 1.77; N 5.02 9.19 1.44; H 5.05 10.13 1.86; N 5.63 0.62 0.57; H 5.06 0.54 1.43; N 2.25 4.50 0.61; H 1.96 4.17 1.54; N 0.41 6.91 0.93; H 0.48 7.09 1.95; N 2.61 1.73 0.05; H 2.43 1.29 0.95; N -0.07 1.47 1.11; H 0.83 1.84 1.40; N 7.13 5.56 0.47; H 6.84 5.36 1.43; N -0.63 4.20 0.85; H -0.05 4.13 1.69; N 7.93 9.19 0.86; H 7.96 9.75 1.72"}}, {"copies": 21, "per_nm²": 16.9, "mean_of_all_copies_eV": {"rev-vdW-DF2": -0.07, "r²SCAN+rVV10": -0.09, "optB88-vdW": -0.17, "RPBE": 0.47}, "in_rev-vdW-DF2": {"copies_by_their_bonds": {"N to 1 Mo and 2 Si": 9, "N to 1 Mo and 3 Si": 3, "N to 1 Si": 3, "N to 2 Si": 3, "N to 1 Mo and 1 Si": 3}, "bonds_to_the_slab_Å": {"N–Mo": "2.20 to 2.52", "N–Si": "1.62 to 1.97"}, "to_the_nearest_other_copy_Å": "2.49 to 2.77", "mean_bader_charge_e": -1.44, "work_function_eV": 4.18, "largest_move_of_a_slab_atom_Å": 1.37, "the_last_copy_is_bonded": "N to 1 Mo and 1 Si", "the_last_copy's_wavenumbers_cm-1": "259 401 814 866 1049 3235", "structure_Å": "N 3.67 2.58 0.54; H 3.04 1.88 0.99; N 6.86 5.79 0.54; H 6.23 5.10 1.01; N -2.77 9.01 0.54; H -3.40 8.30 0.98; N 6.76 8.50 0.37; H 7.54 8.29 1.00; N 0.34 2.07 0.37; H 1.12 1.87 1.01; N 3.56 5.29 0.35; H 4.32 5.09 1.01; N 8.03 0.85 -0.02; H 7.93 1.68 0.60; N -1.60 4.07 -0.01; H -1.70 4.90 0.60; N 1.62 7.27 -0.03; H 1.52 8.10 0.59; N 12.02 3.60 2.60; H 12.34 3.22 3.49; N 2.70 6.58 2.64; H 2.15 6.79 3.47; N 5.60 10.03 2.59; H 5.89 9.65 3.49; N 8.99 3.97 1.69; H 9.63 4.01 2.50; N -0.67 7.18 1.68; H -0.13 7.21 2.55; N 5.77 0.75 1.70; H 6.42 0.80 2.50; N 3.97 8.25 0.78; H 3.54 7.76 1.63; N 10.40 1.84 0.77; H 9.92 1.37 1.62; N 0.76 5.05 0.80; H 0.27 4.57 1.64; N 3.20 0.15 0.81; H 3.91 0.06 1.55; N 6.44 3.33 0.80; H 7.14 3.26 1.55; N 9.61 6.58 0.80; H 10.33 6.49 1.54"}}, {"copies": 22, "per_nm²": 17.7, "mean_of_all_copies_eV": {"rev-vdW-DF2": 0.09, "r²SCAN+rVV10": 0.07, "optB88-vdW": 0.0, "RPBE": 0.64}, "in_rev-vdW-DF2": {"copies_by_their_bonds": {"N to 2 Si": 6, "N to 1 Mo and 2 Si": 5, "N to 1 Mo and 1 Si": 4, "N to 1 Mo and 3 Si": 3, "N to 1 Si": 2, "N to 2 Mo and 2 Si": 2}, "bonds_to_the_slab_Å": {"N–Mo": "2.05 to 2.62", "N–Si": "1.62 to 2.30"}, "to_the_nearest_other_copy_Å": "2.44 to 2.73", "mean_bader_charge_e": -1.44, "work_function_eV": 4.03, "largest_move_of_a_slab_atom_Å": 1.34, "the_last_copy_is_bonded": "N to 2 Si", "the_last_copy's_wavenumbers_cm-1": "299 514 602 726 959 3399", "structure_Å": "N 6.18 9.90 2.47; H 6.62 9.58 3.33; N 7.44 8.69 0.06; H 8.24 9.05 0.63; N -1.17 5.37 -0.19; H -1.61 4.89 0.62; N 0.15 3.38 1.14; H 0.89 3.18 1.82; N 6.73 3.20 1.08; H 7.41 3.12 1.84; N 6.08 0.42 0.92; H 6.72 0.39 1.73; N 2.12 0.60 0.02; H 1.87 1.46 0.54; N 5.17 7.63 0.71; H 4.67 7.20 1.49; N 9.28 6.75 0.63; H 8.92 7.56 1.15; N 0.64 6.17 1.85; H 0.00 5.54 2.36; N 6.94 5.97 1.74; H 7.02 6.72 2.44; N -1.40 7.80 0.98; H -2.09 7.39 1.62; N 2.87 4.10 1.52; H 3.55 4.07 2.28; N 2.86 6.74 0.60; H 2.95 7.34 1.44; N 5.20 5.06 -0.19; H 4.85 4.62 0.67; N 4.06 2.14 0.45; H 3.76 1.70 1.40; N -0.13 10.14 2.53; H 0.32 9.83 3.40; N 0.83 8.38 0.12; H 1.72 8.32 0.63; N 10.48 2.10 0.44; H 10.16 1.66 1.36; N -3.45 10.19 0.91; H -2.83 10.20 1.73; N 8.44 0.58 -0.02; H 8.22 1.39 0.58; N 9.39 4.12 1.44; H 10.11 4.09 2.16"}}, {"copies": 24, "per_nm²": 19.4, "mean_of_all_copies_eV": {"rev-vdW-DF2": 0.4, "r²SCAN+rVV10": 0.37, "optB88-vdW": 0.31, "RPBE": 0.97}, "in_rev-vdW-DF2": {"copies_by_their_bonds": {"N to 1 Mo and 2 Si": 18, "N to 2 Si": 6}, "bonds_to_the_slab_Å": {"N–Mo": "2.19 to 2.30", "N–Si": "1.69 to 1.96"}, "to_the_nearest_other_copy_Å": "2.48 to 2.53", "mean_bader_charge_e": -1.45, "work_function_eV": 3.33, "largest_move_of_a_slab_atom_Å": 1.44, "the_last_copy_is_bonded": "N to 2 Si", "the_last_copy's_wavenumbers_cm-1": "394 418 653 783 903 3430", "structure_Å": "N 10.15 2.31 0.84; H 10.08 1.81 1.73; N 7.15 9.28 0.90; H 7.03 9.73 1.83; N 0.73 2.86 0.90; H 0.60 3.31 1.83; N 10.14 8.74 0.84; H 10.08 8.24 1.73; N 1.97 0.81 -0.31; H 1.69 1.41 0.49; N -1.25 4.02 -0.31; H -1.53 4.62 0.49; N 8.39 7.24 -0.31; H 8.11 7.84 0.49; N 8.40 0.81 -0.30; H 8.11 1.41 0.49; N 0.50 5.52 0.84; H 0.44 5.02 1.73; N -0.82 7.69 2.05; H 0.07 7.78 2.54; N 5.61 7.69 2.05; H 6.49 7.77 2.55; N 2.40 4.48 2.05; H 3.28 4.56 2.55; N 8.82 4.48 2.05; H 9.71 4.56 2.54; N 3.72 2.31 0.84; H 3.66 1.81 1.74; N 7.16 2.86 0.90; H 7.03 3.31 1.83; N 10.37 6.07 0.90; H 10.24 6.52 1.83; N 0.72 9.29 0.90; H 0.59 9.74 1.83; N 3.71 8.74 0.84; H 3.65 8.24 1.73; N 5.61 1.27 2.05; H 6.50 1.35 2.54; N 6.93 5.52 0.84; H 6.87 5.02 1.73; N 3.94 6.07 0.90; H 3.81 6.52 1.83; N 1.96 7.24 -0.30; H 1.68 7.84 0.49; N 5.18 4.02 -0.30; H 4.90 4.62 0.49; N -0.82 1.27 2.05; H 0.07 1.35 2.55"}}], "denser_layers": "The search stopped once further copies bound over 3.5 eV more weakly than a lone one on PET-MAD. Beyond 21 in the cell further copies bind over 3.5 eV more weakly than a lone one in rev-vdW-DF2, so those rows are forced packings. A real layer may saturate well before that, or take up more by rebuilding the face further.", "lower_structures": ["In rev-vdW-DF2, with 22 in the cell, a start in which two copies came within bonding distance ended 5.09 eV a cell lower, so that layer is at best metastable.", "In rev-vdW-DF2, with 24 in the cell, a start in which two copies came within bonding distance ended 11.60 eV a cell lower, so that layer is at best metastable."], "whether_the_methods_agree_on_further_copies": {"margin_eV": 0.05, "on_each_member's_sign": {"agree": 2, "disagree": 0, "too_close_to_tell": 1}, "on_each_pair's_order": {"agree": 2, "disagree": 0, "too_close_to_tell": 1}}, "doubts": ["Some of these results are doubtful; see the notes after them."], "notes_on_the_results": {"doubts": ["The layer of 18 has no energy. In DFT two copies joined.", "With 9, 12, 15, 21, 22, 24 in the cell, atoms of the slab move by up to 1.7 Å, which the listed structures don't show. So those energies include a lifting of atoms or a rebuilding of the face, which wasn't searched for itself. They can lie several eV a cell above the lowest, so no further copy's energy is listed between such a row and the next."]}, "run_times": ["a search for a fragment's layers with the learned potential PET-MAD (132 atoms): 6,482 s on 16 vCPUs (AMD EPYC).", "anneals by molecular dynamics, and relaxations with a learned potential, and not DFT, 10 runs (86 to 132 atoms): 99 to 137 s each on one shared H100.", "relaxations with a learned potential, and not DFT, 10 runs (86 to 132 atoms): 1 to 6 s each on one shared H100.", "rev-vdW-DF2 relaxation of a slab in our DFT code, 37 runs (84 to 132 atoms): 23 to 944 s each on 16 vCPUs (AMD EPYC).", "rev-vdW-DF2 single point on a slab in our DFT code, with a search for lower electronic states, 11 runs (84 to 132 atoms): 16 to 422 s each on 16 vCPUs (AMD EPYC).", "r²SCAN+rVV10 single point on a slab in our DFT code, with a search for lower electronic states, 10 runs (84 to 132 atoms): 92 to 240 s each on 16 vCPUs (AMD EPYC, Intel Xeon).", "optB88-vdW single point on a slab in our DFT code, with a search for lower electronic states, 10 runs (84 to 132 atoms): 29 to 98 s each on 16 vCPUs (AMD EPYC, Intel Xeon).", "RPBE single point on a slab in our DFT code, with a search for lower electronic states, 10 runs (84 to 132 atoms): 41 to 66 s each on 16 vCPUs (AMD EPYC).", "rev-vdW-DF2 force constants of an adsorbate by finite differences in our DFT code, 9 runs (86 to 132 atoms): 208 to 342 s each on 16 vCPUs (AMD EPYC, Intel Xeon)."]}